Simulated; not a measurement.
{"formula": "AgCdInS3", "space_group": "Cm", "property": "point defect", "of": {"defect": "N on S's site", "site": ["S", "2a", 0.167, 0, 0.9073]}, "method": {"name": "DD-RSH-CAM supercell at one k-point, with the atoms held where r²SCAN+rVV10 left them after a search in PBEsol, and corrected for its size", "program": "VASP 6.6.1, with our DFT code for the band gap and the permittivities, and pydefect 0.10.1 for the correction", "known_error": "Four deep acceptors' levels were 0.4 to 1.2 eV deeper than measured."}, "notes": ["Only the nearest neighbours are listed, so longer bonds may be left out.", "The remaining notes are on the crystal's structure and ground state.", "r²SCAN+rVV10 puts Cu's and Ag's filled d levels too high, so such a compound's gap is typically 0.6 to 1.1 eV too narrow, and can close."], "caution": "Some of these results are doubtful; see the notes after them.", "values": {"host_band_gap_eV": 1.72, "stable_charges": [0, -1], "transition_levels": [{"charges": "0/-1", "above_valence_band_eV": null, "below_conduction_band_eV": null}]}, "structure": {"cell": {"a": 13.647, "b": 4.076, "c": 5.87, "beta": 115.59}, "sites": [["Ag", "2a", 0, 0, 0], ["Cd", "2a", 0.3358, 0, 0.3373], ["In", "2a", 0.6627, 0, 0.6511], ["S", "2a", 0.167, 0, 0.9073], ["S", "2a", 0.5004, 0, 0.2547], ["S", "2a", 0.829, 0, 0.5848]], "relaxed_in": "r²SCAN+rVV10", "starting_structure": "a calculated one, made by putting other elements into a structure from the Materials Project or the Crystallography Open Database and relaxing it with the learned potential PET-OMat"}, "ground_state": {"method": "r²SCAN+rVV10", "program": "our DFT code", "energy_above_hull_meV_per_atom": 20, "magnetic_order": "none"}, "notes_on_the_results": {"notes": ["Charges from +1 to −1 were calculated, in a supercell of 48 atoms whose images lie 10.0 Å apart. There, at one mean-value k-point, away from Γ, VASP relaxed twelve defect structures with PBEsol, and then, with r²SCAN+rVV10, the best at each charge that the defect held. A relaxation stops, often at its first step in the second functional, once it is predicted to gain under 4 meV more in the first or 8 meV in the second, and that gain is counted. One that runs out of steps may have up to 50 meV left. The size correction (after Kumagai and Oba) uses a static permittivity of 9.2 to 10.3 by axis. Of three sites it is on the one that is lowest at a charge of −1, by 0.26 and 0.60 eV in PBEsol. Its other charges were started only there, and on another site its levels may differ.", "VASP then ran DD-RSH-CAM on two of the defect's structures and on the perfect cell, with the atoms held. Those are the states that were stable in r²SCAN or might become so, and the hybrid hasn't tested any other charge. The valence-band top is the perfect cell's highest level, moved by r²SCAN's step from its k-point to the true top, and the gap of 1.7 eV is DD-RSH-CAM's by our DFT code. DD-RSH-CAM's share of exact exchange falls from 100% at short range to 16% at long range, which is the inverse of the crystal's electronic permittivity, and is half way between at 0.4 Å.", "A carrier that is widely spread in r²SCAN isn't shown to be localised in the hybrid. In so small a cell its exchange with itself and the size correction then make its level too deep, so that isn't settled. In our tests such acceptors came out 0.15 to 0.35 eV deeper than measured.", "As the Fermi level rises through the gap, the defect's charge goes from 0 to −1. (0/−1) isn't settled, and came out 0.19 eV above the valence-band top and 1.53 eV below the conduction-band bottom. No positive state was found to be stable in the gap.", "Counting from the valence-band top, the study from r²SCAN+rVV10's energies, in HSE06's gap of 1.3 eV, has (0/−1) not settled.", "At a charge of −1, it has 2 In at 2.13 Å, 1 Cd at 2.20 Å and 1 Ag at 2.25 Å, where S had 2 In at 2.52 Å, 1 Ag at 2.56 Å and 1 Cd at 2.58 Å. At a charge of 0, with one unpaired electron and 67% of the atoms' spin on four S and one Ag, it has 2 In at 2.14 Å, 1 Cd at 2.21 Å and 1 Ag at 2.25 Å, where S had 2 In at 2.52 Å, 1 Ag at 2.56 Å and 1 Cd at 2.58 Å.", "At a charge of 0 the structure wasn't relaxed in the hybrid, and may spread the hole too far in so polar a crystal, so its level may be deeper."]}, "run_times": {"this_property": ["Our DFT code, r²SCAN DFPT permittivity and Born charges with their ground state (6 atoms, 243 k-points, further k-points of its own for the field's response): 4.7 min on 4 vCPUs (Intel Xeon Platinum 8488C).", "Our DFT code, RPA@r²SCAN dielectric matrix at one q-point with its ground state (6 atoms, 6 k-points, 1,322 empty bands, 150 eV screening cutoff): 27 s on 16 vCPUs (AMD EPYC).", "Our DFT code, DD-RSH-CAM single point (6 atoms, 135 k-points): 92 s on 16 vCPUs (AMD EPYC).", "Our DFT code, DD-RSH-CAM's screened stand-in single point with band energies (6 atoms, 135 k-points, bands at 1 k-point): 2.3 min on 16 vCPUs (Intel Xeon).", "Our DFT code, r²SCAN single point, 2 runs (6 atoms): 6 s (64 k-points) and 18 s (243 k-points) on 4 vCPUs (Intel Xeon).", "Our DFT code, r²SCAN single point with band energies, 2 runs (6 atoms, 144 k-points): 10 s (bands at 10 k-points) and 29 s (bands at 283 k-points) on 4 vCPUs (Intel Xeon).", "Our DFT code, HSE06 single point with band energies (6 atoms, 135 k-points, bands at 1 k-point): 2.4 min on 16 vCPUs (Intel Xeon).", "Our DFT code, r²SCAN single point with band energies (6 atoms, 135 k-points, bands at 4 k-points): 5 s on 4 vCPUs (Intel Xeon 6975P-C).", "Our DFT code, r²SCAN DFPT Γ-point phonons, permittivity and Born charges with their ground state (6 atoms, 243 k-points, further k-points of its own for the field's response): 7 s on one H100 GPU.", "pydefect, finite-size charge corrections, 15 runs: 2 to 3 s each on 4 vCPUs, summing to 38 s.", "Its runs, timed or not, include those on the perfect crystal, and the semilocal search for the defect's structures."]}}